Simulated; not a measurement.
{"formula": "Ba2AgGa", "space_group": "R3m", "property": "electric field gradients and quadrupole couplings", "method": {"name": "r²SCAN+rVV10", "program": "dft", "known_error": "These runs use the DFT code's usual PAW data, as the ground state did."}, "notes": ["The gradients are for atoms at rest. Vzz is the tensor's principal value of largest size. A coupling is the size of eQVzz/h, for the isotope's tabulated quadrupole moment Q (Stone, IAEA, INDC(NDS)-0833, 2021). A site's number counts its element's sites in the structure's order.", "The gradients are those of the magnetic state, whose order, uneven filling of the orbitals or slight distortion can give a site a gradient or an asymmetry that the structure's symmetry forbids. Where it makes a site's atoms differ, the largest is given. An NQR line leaves out the hyperfine field of that order, which would split it."], "caution": "Some of these results are doubtful; see the notes after them.", "structure": {"cell": {"a": 4.729, "c": 24.636}, "sites": [["Ba", "3a", 0, 0, 0], ["Ba", "3a", 0, 0, 0.1685], ["Ag", "3a", 0, 0, 0.4175], ["Ga", "3a", 0, 0, 0.7509]], "relaxed_in": "r²SCAN+rVV10", "starting_structure": "a calculated one from the Alexandria database"}, "values": {"sites": {"Ba1": {"Vzz_1e21_V_per_m2": 2.84, "asymmetry": 0.0, "isotope": "137Ba", "quadrupole_coupling_size_MHz": 16.2, "highest_NQR_line_MHz": 8.09}, "Ba2": {"Vzz_1e21_V_per_m2": 3.17, "asymmetry": 0.0, "isotope": "137Ba", "quadrupole_coupling_size_MHz": 18.1, "highest_NQR_line_MHz": 9.05}, "Ag": {"Vzz_1e21_V_per_m2": 16.4, "asymmetry": 0.0}, "Ga": {"Vzz_1e21_V_per_m2": 5.21, "asymmetry": 0.0, "Vzz_axis": "along c", "isotope": "69Ga", "quadrupole_coupling_size_MHz": 21.6, "highest_NQR_line_MHz": 10.8}}}, "ground_state": {"method": "r²SCAN+rVV10", "program": "dft", "energy_above_hull_meV_per_atom": 52, "magnetic_order": "ferromagnetic", "kind_of_order_is_decided_in_this_method": false}, "notes_on_the_results": {"notes": ["At Ba1, Ba2 and Ag, a coarser mesh of k-points may change the gradient by up to a quarter, or by 0.04 × 10²¹ V/m² where it is small.", "The remaining notes are on the crystal's structure and ground state.", "The magnetic order is undecided, since no order with opposed spins was tried. DFT often gives a metal weak moments that the real one lacks, so this one's may not be real."]}, "run_times": {"this_property": ["r²SCAN+rVV10 single point with electric field gradients (4 atoms, 6,912 k-points, spin-polarised): 3.2 min on 16 vCPUs (Intel Xeon).", "r²SCAN+rVV10 single point with electric field gradients on a coarser k-mesh as a check (4 atoms, 2,916 k-points, spin-polarised): 4.8 min on 4 vCPUs (Intel Xeon).", "Together these used 70 vCPU-minutes."]}}